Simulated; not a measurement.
{"formula": "Mg2Cu3Ga2", "space_group": "C2/m", "property": "optical response and colour of a metal", "method": {"name": "r²SCAN", "program": "dft", "known_error": "In our tests on 21 metals, its reflectance near 633 nm missed the measured one by 4 percentage points in the median, but by 19 to 28 in copper, TiN and AuAl₂, and in an earlier test by 38 in VN."}, "notes": ["The spectrum is that of independent particles, without local fields or spin–orbit coupling. The free electrons' damping isn't calculated, but taken as 0.1 eV. The transitions between bands are smeared by 0.1 eV, and their lifetimes, which would smooth peaks and dips, are left out.", "A reflectance is a flat surface's at normal incidence, and the colour is that of its mirror reflection in daylight. They and ε are means over polarisations. The film is free-standing and has that mean ε, and the sunlight is AM1.5G. The sphere is far smaller than the wavelength, and a value for a range is a mean over photon energy.", "r²SCAN puts the filled d bands of Cu too high, so any transitions from them begin too low, in a true metal by some tenths of an eV.", "The lowest plasmon is taken as the first energy at which ε₁ rises through zero with an ε₂ under 2, or under 5 if that zero is sharp. The strongest peak of energy loss can lie far higher. Over 8 eV ε₁ often grazes zero, so the plasmon can be many eV wide, and another zero could have counted. Its energy hasn't been tested against measurement."], "values": {"unscreened_plasma_energy_of_free_electrons_eV": 5.97, "least_unscreened_plasma_energy_over_polarisations_eV": 4.52, "polarisation_of_plasmon_and_onset": "in the direction in which the crystal conducts best", "lowest_plasmon_eV": 13.98, "interband_onset_eV": null, "reflectance_percent": {"450 nm": 63, "550 nm": 70, "633 nm": 69, "650 nm": 68}, "permittivity_at_633_nm": {"ε1": -13, "ε2": 30}, "interband_ε2": {"0.5 eV": 62, "0.75 eV": 59, "1 eV": 32, "1.25 eV": 25, "1.5 eV": 28, "2 eV": 28, "3 eV": 11, "5 eV": 5.2}, "plasmonic_quality_−ε1/ε2_at_633_nm": 0.44, "colour_CIELAB": {"L*": 87, "a*": -3, "b*": 5, "C*": 5}, "sunlight_absorbed_by_an_opaque_piece_percent": 30, "daylight_through_a_10_nm_film_percent": 17, "width_of_hyperbolic_range_eV": 0.0, "absorption_of_a_small_sphere_in_water_um2_per_um3": {"400 to 700 nm": 14, "700 to 1350 nm": 4.1}, "mean_interband_ε2_from_800_to_2500_nm": 40}, "structure": {"cell": {"a": 9.215, "b": 4.062, "c": 6.255, "beta": 113.26}, "sites": [["Mg", "4i", 0.3542, 0, 0.2543], ["Cu", "2a", 0, 0, 0], ["Cu", "4i", 0.1151, 0, 0.4316], ["Ga", "4i", 0.363, 0, 0.7878]], "relaxed_in": "r²SCAN", "starting_structure": "a calculated one from the Alexandria database"}, "ground_state": {"method": "r²SCAN", "program": "dft", "energy_above_hull_meV_per_atom": 80, "magnetic_order": "none"}, "notes_on_the_results": {"notes": ["The free electrons' plasma energy is 5.97 eV (7.2 along b, 5.9 at 36° from c and 4.5 at 13° from a). The plasmon is given for light polarised in the direction in which the crystal conducts best. With the transitions between bands, the lowest plasmon lies at 13.98 eV, where that polarisation's ε₁ rises through zero and ε₂, with the free electrons' part, is 0.55.", "Up to 8 eV, the mean ε₂ of the transitions between bands has a local peak of 32 at 1.8 eV. For light polarised in the direction in which the crystal conducts best, the ε₂ of the transitions between bands is already over 1 at 0.3 eV, the lowest energy that is looked at, so no onset is given. A clear window, in which it stays under 1 just above the plasmon, is looked for only where the plasmon lies under 5 eV.", "The absorption of a small sphere of it in water has no strong, clear peak between 0.5 and 5 eV, but rises to 95 μm² per μm³ by 5 eV. The sphere's plasmon needs ε₁ near −3.5 and a small ε₂.", "From 1.48 eV to 1.75 eV, ε₁ is negative for one polarisation and positive for another, and that is the widest of several such stretches. But to count as hyperbolic it has to be larger in size than ε₂ in both, and no such range is 0.05 eV wide. Within that stretch it comes nearest at 1.64 eV, where ε is −8.6 + 22i along b and 3.6 + 33i at 6° from a."]}, "run_times": {"this_property": ["r²SCAN single point with independent-particle optics (7 atoms, 525 k-points, 87 bands, k·p interpolation between the k-points): 81 s on 4 vCPUs (AMD EPYC)."]}}